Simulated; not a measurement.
{"formula": "Sr3Ga2P4", "space_group": "C2/c", "property": "point defect", "of": {"defect": "P on Ga's site"}, "method": {"name": "HSE06 supercell at one k-point, with the atoms held where r²SCAN left them after a search in PBEsol, and corrected for its size", "program": "VASP 6.6.1, with our DFT code for the band gap and the permittivities, and pydefect 0.10.1 for the correction", "known_error": "This sort of defect wasn't checked systematically, but donors' levels deeper than 0.1 eV were 0.3 eV from measured ones on average, and anion vacancies' 0.5 eV."}, "notes": ["Charges from +2 to −2 were calculated, in a supercell of 54 atoms whose images lie 10.2 Å apart. There, at one mean-value k-point, away from Γ, VASP relaxed 19 defect structures with PBEsol, and then, with r²SCAN, the best at each charge that the defect held. A relaxation stops, often at its first step in the second functional, once it is predicted to gain under 4 meV more in the first or 8 meV in the second, and that gain is counted. One that runs out of steps may have up to 50 meV left. The size correction (after Kumagai and Oba) uses a static permittivity of 14.8 to 18.5 by axis.", "Only the nearest neighbours are listed, so longer bonds may be left out.", "The remaining notes are on the crystal's structure and ground state.", "The gap in r²SCAN is typically 20 to 30% too narrow, by our tests."], "caution": "The crystal's structure or ground state is in some doubt; see the notes after the results.", "values": {"host_band_gap_eV": 1.77, "stable_charges": [2, 0, -2], "transition_levels": [{"charges": "+2/0", "above_valence_band_eV": 0.6, "below_conduction_band_eV": 1.17}, {"charges": "0/-2", "above_valence_band_eV": 1.44, "below_conduction_band_eV": 0.34}]}, "structure": {"cell": {"a": 13.201, "b": 10.219, "c": 6.661, "beta": 90.41}, "sites": [["Sr", "4e", 0, 0.1003, 0.25], ["Sr", "8f", 0.1235, 0.3712, 0.5393], ["Ga", "8f", 0.2037, 0.1205, 0.9174], ["P", "8f", 0.1194, 0.3231, 0.0224], ["P", "8f", 0.1581, 0.0817, 0.5757]], "relaxed_in": "r²SCAN", "starting_structure": "a calculated one from the Materials Project"}, "ground_state": {"method": "r²SCAN", "program": "our DFT code", "energy_above_hull_meV_per_atom": 0, "magnetic_order": "none"}, "notes_on_the_results": {"notes": ["VASP then ran HSE06 on five of the defect's structures and on the perfect cell, with the atoms held. Those are the states that were stable in r²SCAN or might become so, and the hybrid hasn't tested any other charge. The valence-band top is the perfect cell's highest level, moved by r²SCAN's step from its k-point to the true top, and the gap of 1.8 eV is HSE06's by our DFT code.", "As the Fermi level rises through the gap, the defect's charge goes from +2 to 0, then −2. (+2/0) lies 0.60 eV above the valence-band top and 1.17 eV below the conduction-band bottom. It takes more than one electron at once (negative U), and there the charge +1 lies 0.13 eV higher. (0/−2) lies 1.44 eV above the valence-band top and 0.34 eV below the conduction-band bottom. It takes more than one electron at once (negative U), and there the charge −1 lies 0.17 eV higher.", "Counting from the valence-band top, the study from r²SCAN's energies, in the same gap, has (+2/0) at 0.56 eV; (0/−2) at 1.39 eV.", "At a charge of +2, it has 4 P at 2.20 to 2.22 Å, where Ga had 4 P at 2.38 to 2.45 Å. At a charge of 0, it has 3 P at 2.19 to 2.24 Å, where Ga had 4 P at 2.38 to 2.45 Å (of which 1 P is now 3.18 Å away), and lies 0.3 Å off the site. At a charge of −2, it has 2 P at 2.18 to 2.25 Å, where Ga had 4 P at 2.38 to 2.45 Å (of which 2 P are now 3.03 to 3.52 Å away), and lies 0.6 Å off the site.", "The remaining notes are on the crystal's structure and ground state.", "Learned potentials relaxed some other structures of this formula and put them higher, and DFT didn't calculate them, so one may still be lower."]}, "run_times": {"this_property": ["Our DFT code, r²SCAN single point (18 atoms, 24 k-points): 11 s on 4 vCPUs (AMD EPYC).", "Our DFT code, HSE06 single point with band energies (18 atoms, 36 k-points, bands at 4 k-points): 2.8 min on 32 vCPUs (AMD EPYC).", "Our DFT code, r²SCAN single point with band energies (18 atoms, 50 k-points, bands at 4 k-points): 15 s on 4 vCPUs (AMD EPYC).", "Our DFT code, r²SCAN DFPT Γ-point phonons, permittivity and Born charges with their ground state (18 atoms, 32 k-points, further k-points of its own for the field's response): 2.4 min on 16 vCPUs (AMD EPYC).", "pydefect, finite-size charge corrections, 22 runs: 2 to 3 s each on 4 vCPUs (AMD EPYC), summing to 57 s.", "Its runs, timed or not, include those on the perfect crystal, and the semilocal search for the defect's structures."]}}